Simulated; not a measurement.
{"formula": "Fe5Ga", "space_group": "Cmmm", "property": "orbital make-up of the electronic states", "method": {"name": "r²SCAN, with Löwdin's projections of the states", "program": "our DFT code", "known_error": "In our tests on 61 crystals, our DFT code and VASP agreed within 0.05 eV on a centre and 1 point on a share nine times in ten, but another choice of orbitals often changes a share by 10 to 60% of itself, and typically moves a centre by 0.1 eV, or by 0.3 for an early metal's d and 0.7 for a metal's p."}, "notes": ["Our DFT code projects the states on free atoms' orbitals, made orthogonal by Löwdin's method, and our own script averages over energy, so counts and shares are approximate.", "A shell's centre is the mean energy of the middle 80% of its filled states, over all its element's atoms, and its marks are the means around their 10% and 90% points. Its count includes its share of the bonds, so a formally empty shell has one too.", "Energies are from the Fermi level, and states are counted down to −12 eV, or −17 for Ga 4s and Ga 4p. A shell may have gaps between its marks, so its centre is a mean and needn't be a level. Weight in a distant band can pull a mark far out, and the centre too.", "Densities of states are of both spins, and are converged to about 5%, except beside narrow peaks and in dips. Those at the Fermi level are averaged over about 0.1 eV, so beside a steep edge they take in its tail.", "The rest of the states lies in shells that aren't named, such as most elements' outer s, or in no orbital, as between the atoms. Most metals' empty p shells aren't projected on, so their neighbours' counts and shares take in part of that weight.", "The remaining notes are on the crystal's structure and ground state.", "r²SCAN puts the magnetic metals Cr, Fe and Co too low in energy beside many of their compounds, so one that has been made can seem unstable, most of all where that element is among its competing phases.", "r²SCAN can give a metal moments that are too large, or that the real one lacks, and can choose the wrong order."], "structure": {"cell": {"a": 3.978, "b": 11.902, "c": 3.063}, "sites": [["Fe", "2a", 0, 0, 0], ["Fe", "4i", 0, 0.329, 0], ["Fe", "4j", 0, 0.1637, 0.5], ["Ga", "2c", 0.5, 0, 0.5]], "relaxed_in": "r²SCAN", "starting_structure": "a calculated one from the Alexandria database"}, "values": {"filled_shells": {"Fe 3d": {"electrons_per_atom": 6.7, "centre_eV": -2.62, "lower_mark_eV": -4.6, "upper_mark_eV": -0.9}, "Ga 4s": {"electrons_per_atom": 1.3, "centre_eV": -7.65, "lower_mark_eV": -10.0, "upper_mark_eV": -2.8}, "Ga 4p": {"electrons_per_atom": 2.8, "centre_eV": -4.01, "lower_mark_eV": -7.3, "upper_mark_eV": -1.1}}, "states_at_the_fermi_level_per_eV_per_atom": 0.52, "mean_states_per_eV_per_atom_in_ranges_from_the_fermi_level": {"−1.5 to 0 eV": 0.97, "−0.3 to 0 eV": 0.42, "0 to 0.3 eV": 0.64, "0 to 1.5 eV": 0.59}, "shares_at_the_fermi_level_percent": {"Fe 3d": 78, "Ga 4p": 7, "Ga 4s": 2, "the rest": 13}, "states_at_the_fermi_level_per_eV_per_atom_of_its_element": {"Fe 3d": 0.48, "Ga 4s": 0.054, "Ga 4p": 0.22}}, "ground_state": {"method": "r²SCAN", "program": "our DFT code", "energy_above_hull_meV_per_atom": 23, "magnetic_order": "ferromagnetic"}, "notes_on_the_results": {"notes": ["Within 1.5 eV of the Fermi level the density of states, per eV and atom and averaged over about 0.1 eV, is highest (1.41) at −1.25 eV. Within 1.5 eV of the Fermi level it is lowest (0.41) at −0.15 eV.", "The remaining notes are on the crystal's structure and ground state.", "The crystal lies 23 meV per atom above another structure of this formula, one built by analogy with a form of Fe₄GaAl, in space group C2/m."]}, "run_times": {"this_property": ["Our DFT code, r²SCAN single point with density of states (6 atoms, 1,200 k-points, 6,069-point k-mesh for the density of states, spin-polarised): 44 s on 16 vCPUs (AMD EPYC)."]}}